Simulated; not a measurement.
{"title": "Diffusion of Cd through IrAl, by Ir vacancies", "series": ["Cd in intermetallic compounds, on a host atom's site", "Guests in IrAl, on the Ir site"], "method": "Plane-wave PAW DFT in our DFT code, in a neutral periodic cell of the ideal crystal, of fixed size, at 0 K, with no zero-point energy or spin–orbit coupling. The learned potential PET-OMat-S 1.0 proposed starting structures, and gives none of the values. r²SCAN relaxed them with quicker settings: a 2×2×2 k-mesh, a smearing of 0.2 eV, coarser grids, larger cores for a host's late metals, and plane waves that fade out around 390 eV. r²SCAN's energies are single points at those structures, on a 5×5×5 mesh (interpolated from a coarser one) with that cutoff at 570 eV and a search for lower electronic and magnetic states, and are extrapolated from a smearing of 0.1 eV to none. PBEsol, RPBE and optB86b-vdW gave single points on the coarse mesh, with spin only where r²SCAN has moments and with those structures stretched to each one's own lattice, and take r²SCAN's correction for the mesh.", "search": "The potential found 7 forms and tried 34 paths between them. r²SCAN then made 10 relaxations, screened the saddles that could matter by single points, and made 6 climbing-image elastic bands, from bent starts. No saddle's vibrations were calculated. The search allows one vacancy, within 5.4 Å of the guest, and at most one host atom on a wrong site, so it leaves out clusters of vacancies. This is diffusion through the perfect lattice, while in a real film grain boundaries are often much faster.", "definitions": "The migration barrier is the highest saddle of the lowest path found on which the guest can travel without end, over the defect's lowest form. The pair has to travel as a whole, so the vacancy must also get round the guest, or leave it and come back. A binding energy is positive where the two attract. The activation energies are the highest saddle over the lone guest on its site, with and without the cost of making the vacancy, and hold at low temperature while few guests are paired. But where a vacancy costs less than the binding energy, most guests on these sites are paired in equilibrium, so the one with equilibrium vacancies counts from the pair, and equals the migration barrier. Clusters aren't allowed for. A guest that prefers another sort of site has to pay that difference too. A removed host atom joins its own pure element (face-centred cubic Ir; face-centred cubic Al), so energies for different sites aren't for one equilibrium. A relaxation volume is by how much the defect would swell a free crystal, and directions are on the conventional cell's three axes.", "known_errors": "Against measurements, the main method's activation energies with equilibrium vacancies, taken at a pure element's chemical potential or midway between the two and not at these records' narrower limits, were 51% off on average (2.25 eV, and at worst 101% too high, for Mo in MoSi₂) for 10 cases in TiC, ZrC, NbC, NiAl, MoSi₂, TiSi₂, CoSi₂ and TiN, and 9 were too high. That misses our mark for the values. The other functionals erred alike. The cell's size and the search's limits explain a part. The rest, which wasn't tested, is probably that real samples are off stoichiometry, and diffuse by clusters of defects or along boundaries. So diffusion in a real film may be many decades faster. The barrier wasn't checked apart from the other terms. In tests, a final mesh 1.6 times as dense moved 9 barriers by 0.01 eV on average (0.4% of their size, and 0.03 eV at most), and 21 vacancies' formation energies by 0.03 eV on average (1.4% of their size, and 0.13 eV at most). Cells of twice the size moved 14 barriers by 0.09 eV on average (3.0% of their size, and 0.39 eV at most), and 12 vacancies' formation energies by 0.07 eV on average (2.3% of their size, and 0.29 eV at most). VASP in our DFT code's place moved 7 barriers by 0.01 eV on average (0.3% of their size, and 0.02 eV at most), and 4 vacancies' formation energies by 0.01 eV on average (0.3% of their size, and 0.02 eV at most). The search can miss a lower path or form. Of 53 routes that a test searched again, twice as hard and with other potentials, 4 ended with a saddle or a resting form over 0.1 eV lower, and 2 with one that much higher, by up to 23% of the barrier. Binding energies are less sure in proportion. The denser mesh moved 7 of them by 0.03 eV on average (9% of their size, and 0.06 eV at most), and the larger cells moved 10 by 0.04 eV (10%, and 0.14 eV at most).", "doubts": ["Some of these results are doubtful; see the notes after them."], "host": {"name": "IrAl", "structure": "CsCl type", "space_group": "Pm-3m (221)", "r²SCAN lattice constants, Å": [2.994, 2.994, 2.994], "r²SCAN bulk modulus, GPa": 250, "supercell": "108 sites, at least 12.7 Å from their images", "formation energy, eV per atom": {"r²SCAN": -1.04, "PBEsol": -0.93, "RPBE": -0.92, "optB86b-vdW": -0.93}, "r²SCAN mean Bader charges, e": {"Ir": -2.33, "Al": 2.33}}, "values": {"migration barrier, eV": {"r²SCAN": 4.88, "PBEsol": 4.64, "RPBE": 4.23, "optB86b-vdW": 4.35}, "vacancy's formation energy, eV": {"against pure Ir": {"r²SCAN": 0.61, "PBEsol": 0.62, "RPBE": 0.56, "optB86b-vdW": 0.57}}, "binding energy of the lowest pair, eV": {"r²SCAN": 0.1, "PBEsol": 0.1, "RPBE": 0.1, "optB86b-vdW": 0.1}, "activation energy at a fixed concentration of vacancies, eV": {"r²SCAN": 4.78, "PBEsol": 4.54, "RPBE": 4.13, "optB86b-vdW": 4.25}, "r²SCAN binding energy of a pair 5.19 Å apart, eV": 0.1, "the path's highest hop that moves the guest": {"in which": "an atom of Al moves 2.35 Å and the guest moves 2.22 Å", "its top over the lowest pair, eV": {"r²SCAN": 1.27, "PBEsol": 1.24, "RPBE": 1.12, "optB86b-vdW": 1.18}}, "directions": "That barrier is for travel in all three dimensions.", "agreement": "r²SCAN, PBEsol, RPBE and optB86b-vdW put the migration barrier from 4.23 to 4.88 eV, a spread of 13% of r²SCAN's value."}, "rates": {"about": "Each is log₁₀ of a rate in s⁻¹, as ν exp(−E/kT) with that functional's energy. ν is 3.6 THz, the frequency in a sine-shaped well of the limiting hop's r²SCAN height, length and mass. That leaves out the entropy and the number of equivalent hops, which can add two or more decades, and an error of 0.1 eV is 0.75 decades at 400 °C.", "one pair's passages over the highest saddle": {"100 °C": {"r²SCAN": -53.4, "PBEsol": -50.1, "RPBE": -44.5, "optB86b-vdW": -46.2}, "400 °C": {"r²SCAN": -24.0, "PBEsol": -22.1, "RPBE": -19.1, "optB86b-vdW": -20.0}, "800 °C": {"r²SCAN": -10.4, "PBEsol": -9.2, "RPBE": -7.3, "optB86b-vdW": -7.9}}}, "the lowest form, in r²SCAN": {"form": "The guest is on a site of Ir, 0.14 Å from its centre. Empty site: Ir (5.0 Å from the guest).", "guest's nearest atoms' distances, Å": {"Al": [2.63, 2.63, 2.63, 2.69, 2.69, 2.69, 2.75, 2.76], "Ir": [2.93, 2.93, 2.93, 3.09, 3.09, 3.09]}, "guest's Bader charge, e": -0.31, "guest's Bader volume, Å³": 16.7, "guest's moment, μB": 0.0, "relaxation volume, Å³": 1.0, "atoms around the guest (x y z from it, Å)": "Al 1.62 1.46 1.46; Al -1.46 -1.62 1.46; Al -1.46 1.46 -1.62; Al 1.60 -1.60 1.44; Al 1.60 1.44 -1.60; Al -1.44 -1.60 -1.60; Al 1.59 -1.59 -1.59; Al -1.59 1.59 1.59; Ir 0.08 -0.08 2.93; Ir -2.93 -0.08 -0.08; Ir 0.08 2.93 -0.08; Ir 0.08 -0.08 -3.08; Ir 0.08 -3.08 -0.08; Ir 3.08 -0.08 -0.08"}, "the highest saddle, in r²SCAN": {"on a hop in which": "an atom of Ir moves 3.05 Å", "that atom's nearest atoms' distances, Å": {"Al": [2.24, 2.24, 2.45, 2.46], "Cd": [2.83]}, "guest's nearest atoms' distances, Å": {"Al": [2.66, 2.66, 2.68, 2.68, 2.72, 2.72, 2.72, 2.72], "Ir": [2.83, 2.91, 3.0, 3.04, 3.09, 3.09]}, "guest's Bader charge, e": -0.3, "guest's Bader volume, Å³": 17.0, "guest's moment, μB": 0.0, "relaxation volume, Å³": 10.0, "atoms around the guest (x y z from it, Å)": "Al 1.55 1.52 1.53; Al 1.55 -1.53 1.53; Al -1.46 -1.56 -1.62; Al -1.46 1.56 -1.62; Al 1.58 1.53 -1.59; Al 1.58 -1.53 -1.59; Al -1.46 -1.91 1.28; Al -1.46 1.91 1.27; Ir -1.43 0.01 2.45; Ir -2.91 0.00 -0.13; Ir 3.00 0.00 -0.04; Ir 0.07 0.00 -3.04; Ir 0.12 -3.09 -0.12; Ir 0.12 3.09 -0.13"}, "path": {"about": "Energies here are r²SCAN's with the quicker settings, over form A, which is the lowest with the final ones. These hops can be repeated without end, and each round advances the guest by 2.12 Å along [1 -1 0] on average.", "forms": {"A": {"energy, eV": 0.0, "form": "The guest is on a site of Ir, 0.14 Å from its centre. Empty site: Ir (5.0 Å from the guest)."}, "B": {"energy, eV": 0.03, "form": "The guest is on a site of Ir, 0.06 Å from its centre. Empty site: Ir (4.2 Å from the guest)."}, "C": {"energy, eV": 0.75, "form": "The guest is on a site of Ir, 0.02 Å from its centre. Empty site: Ir (3.0 Å from the guest)."}, "D": {"energy, eV": 0.87, "form": "The guest is on a site of Al, 0.32 Å from its centre. Empty or shared site: Ir (2.3 Å from the guest). An atom of Al (2.7 Å from the guest) stands on a site of Ir."}}, "hops": [{"from": "B", "to": "C", "in which": "an atom of Ir moves 3.05 Å", "top, eV": 4.86}, {"from": "C", "to": "B", "in which": "an atom of Ir moves 3.05 Å", "top, eV": 4.86}, {"from": "B", "to": "D", "in which": "an atom of Al moves 2.35 Å and the guest moves 2.22 Å", "top, eV": 1.28}, {"from": "D", "to": "D", "in which": "an atom of Al moves 2.43 Å and an atom of Al moves 2.43 Å", "top, eV": 2.31}, {"from": "D", "to": "B", "in which": "an atom of Al moves 2.35 Å and the guest moves 2.22 Å", "top, eV": 1.28}]}, "notes_on_the_results": {"doubts": ["In r²SCAN this ideal crystal would gain by forming vacancies at any chemical potentials, so a real one probably differs from it, and nothing is given for an equilibrium.", "A host atom's hop limits the path, and atoms can take wrong sites well under its top. Cycles with two host atoms on wrong sites weren't tried, so the barrier is an upper bound."]}, "run_times": ["r²SCAN relaxation of the perfect supercell, in our DFT code (108 atoms): 48 s on 16 vCPUs (AMD EPYC).", "r²SCAN single points at the full cutoff, on the fine mesh with a search for lower electronic states, and on the coarse mesh, in our DFT code, 7 runs (107 to 108 atoms): 35 to 43 s each on one H100.", "single points in PBEsol, RPBE, optB86b-vdW, in our DFT code, 4 runs (107 to 108 atoms): 11 to 26 s each on one H100.", "relaxations of a reference crystal or molecule in each functional, in our DFT code, 8 runs (1 to 2 atoms): 6 to 29 s each on 8 vCPUs (AMD EPYC, AMD EPYC 9755).", "a search for forms and paths with the learned potential PET-OMat-S 1.0, which only proposes structures (107 atoms): 350 s on 8 vCPUs (Intel Xeon).", "a stretch of the search for the lowest path, which is many r²SCAN relaxations and elastic bands, in our DFT code (107 atoms): 106 s on one H100.", "a search for single sites' forms with the learned potential PET-OMat-S 1.0, which only proposes structures, 2 runs (107 to 108 atoms): 50 to 259 s each on 4 vCPUs (AMD EPYC, Intel Xeon).", "r²SCAN relaxations of one site, in our DFT code, 2 runs (107 to 108 atoms): 35 to 56 s each on 8 vCPUs (AMD EPYC, AMD EPYC 9755)."]}